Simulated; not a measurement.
{"formula": "RbPbVS4", "space_group": "P2_1/m", "property": "relaxed structure and formation energy", "method": {"name": "r²SCAN+rVV10", "program": "dft"}, "notes": ["A learned potential took the relaxation's first steps, and DFT finished it. No distortion of lower symmetry was looked for, except any that an order of spins or orbitals brings, so the crystal may be unstable against one.", "The values with spin–orbit coupling rest on a further run, with no atom moved. All the others leave it out. In our tests on four compounds of Pb, formation energies lay 0.12 eV per atom below measured enthalpies on average without the coupling, and 0.03 below with it.", "The hull is built from a list of measured and predicted phases of these elements, in the same method. Most of those were relaxed by a learned potential and then loosely by DFT, which in a few left the potential's cell as it was.", "In our tests the cohesive energies of 22 transition metals missed by 0.4 eV per atom on average, and a compound carries its elements' errors in proportion.", "Without spin–orbit coupling, which lowers free atoms of Tl, Pb, Bi and Po, the cohesive energy is too high.", "A label such as S1 counts that element's sites, in the structure's order.", "The formation energy is relative to bcc Rb, fcc Pb, bcc V and orthorhombic S₈.", "Our list of phases has no other structure of this formula, so none was compared."], "caution": "Some of these results are doubtful; see the notes after them.", "structure": {"cell": {"a": 6.739, "b": 6.76, "c": 8.775, "beta": 107.63}, "sites": [["Rb", "2e", 0.2185, 0.25, 0.4297], ["Pb", "2e", 0.2506, 0.25, 0.9443], ["V", "2e", 0.6984, 0.25, 0.8128], ["S", "2e", 0.8915, 0.25, 0.6576], ["S", "2e", 0.8904, 0.25, 0.0574], ["S", "4f", 0.5046, 0.4988, 0.2261]], "relaxed_in": "r²SCAN+rVV10", "before_relaxation": {"source": "a calculated one from the Alexandria database", "space_group": "P2_1/m", "cell": {"a": 6.866, "b": 6.895, "c": 8.969, "beta": 106.91}, "sites": [["Rb", "2e", 0.2255, 0.25, 0.4315], ["Pb", "2e", 0.2536, 0.25, 0.9425], ["V", "2e", 0.7069, 0.25, 0.8188], ["S", "2e", 0.8966, 0.25, 0.6638], ["S", "2e", 0.8977, 0.25, 0.0563], ["S", "4f", 0.4946, 0.502, 0.2171]]}}, "values": {"formation_energy_eV_per_atom": -1.047, "energy_above_hull_meV_per_atom": 0, "cohesive_energy_eV_per_atom": 4.07, "band_gap_eV": 1.77, "gap_is_direct": false, "least_direct_gap_eV": 1.79, "density_g_per_cm3": 4.11, "volume_Å3_per_atom": 27.21, "magnetic_order": "none", "formation_energy_with_spin_orbit_eV_per_atom": -1.008, "band_gap_with_spin_orbit_eV": 1.7, "least_direct_gap_with_spin_orbit_eV": 1.74, "dimensions_of_bonding": 3, "is_polar": false, "nearest_neighbours_Å": {"V–S": 2.14, "Pb–S": 2.89, "Rb–S": 3.34}, "neighbours": {"Rb": "8 S at 3.34 to 3.50 Å", "Pb": "6 S at 2.89 to 3.06 Å [distorted PbS₆ trigonal prism; 2 more S at 3.51 Å]", "V": "4 S (3 at 2.14 and 1 at 2.15 Å) [VS₄ tetrahedron, angles 105 to 112°]", "S1": "1 V at 2.15 Å, 1 Pb at 2.92 Å (V–S–Pb 88°) and 3 Rb (1 at 3.40 and 2 at 3.50 Å)", "S2": "1 V at 2.14 Å, 1 Pb at 2.89 Å (V–S–Pb 88°) and 1 Rb at 3.34 Å", "S3": "1 V at 2.14 Å, 2 Pb at 3.05 and 3.06 Å and 2 Rb at 3.44 and 3.48 Å"}, "shortest_distances_of_other_pairs_Å": {"Pb–V": 3.54, "Rb–V": 3.9}, "lowest_mixture_of_other_formulas": [{"formula": "Rb3VS4", "space_group": "Pnma", "share_of_atoms": 0.381, "formation_energy_eV_per_atom": -1.405, "structure_is_from": "the Materials Project"}, {"formula": "PbS", "space_group": "Fm-3m", "share_of_atoms": 0.286, "formation_energy_eV_per_atom": -0.671, "structure_is_from": "the Materials Project"}, {"formula": "VS4", "space_group": "C2/c", "share_of_atoms": 0.179, "formation_energy_eV_per_atom": -0.661, "structure_is_from": "the Materials Project"}, {"formula": "V5S8", "space_group": "C2/m", "share_of_atoms": 0.155, "formation_energy_eV_per_atom": -1.218, "structure_is_from": "the Materials Project"}], "energy_above_that_mixture_meV_per_atom": -13}, "notes_on_the_results": {"notes": ["Through its 6 S, Pb shares edges with 2 Pb and 2 V, and corners with 2 V. Through its 4 S, V shares edges with 2 Pb, and corners with 2 Pb. That count leaves out Rb.", "No moments survive from a start with parallel spins.", "The band gap is indirect, from a point near k = (0.5, 0.32, 0) to the zone-boundary point k = (0.5, 0, −0.5). The least direct gap lies at the zone-boundary point k = (0.5, 0, −0.5). Here k is in the reciprocal axes of the conventional cell.", "Spin–orbit coupling narrows the gap in r²SCAN+rVV10 little, if at all. In our tests on such compounds of Pb, Bi or Po, that gap was typically 20 to 30% narrower than HSE06's, which may itself be too wide."], "on_the_method": {"known_error": "On compounds with a large volume per atom in our tests, it missed measured formation enthalpies by 0.06 eV per atom and volumes by 1.7% on average. Its competing phases and elements may have used any of our builds. Put on one zero, their energies agreed within 0.13 meV per atom in nine of ten, but about one magnetic run in fifty ended in another state."}}, "run_times": {"relaxation_and_ground_state": ["The learned potential PET-OMat, first guess at the structure, which DFT may not use (14 atoms): 12 s on 4 vCPUs (AMD EPYC).", "r²SCAN+rVV10 single point, 2 runs (14 atoms): 8 s (3×3×3 k-mesh) and 16 s (24 k-points, spin-polarised) on 4 vCPUs (Intel Xeon).", "r²SCAN+rVV10 single point (14 atoms, 96 k-points): 5 s on 16 vCPUs (AMD EPYC).", "r²SCAN+rVV10 relaxation (14 atoms, 24 k-points, 7 steps): 6 s on 16 vCPUs (AMD EPYC).", "r²SCAN+rVV10 single point with band energies, 2 runs (14 atoms, 24 k-points): 4 s (bands at 42 k-points) and 12 s (bands at 86 k-points) on 16 vCPUs.", "r²SCAN+rVV10 single point with band energies, 2 runs (14 atoms, 24 k-points, bands at 10 k-points): 13 to 14 s each on 4 vCPUs (Intel Xeon).", "r²SCAN+rVV10+SOC single point with band energies (14 atoms, 3×3×3 k-mesh, bands at 14 k-points): 15 s on 16 vCPUs (Intel Xeon).", "Together these used 15 vCPU-minutes."]}}